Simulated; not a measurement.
{"formula": "Co3Sn2S2", "space_group": "R-3m", "property": "phonon-limited electrical resistivity", "method": {"name": "An attempt at harmonic phonons and their coupling to each spin's electrons by linear response in PBEsol, without spin–orbit coupling, and then at the Boltzmann equation with the spins held as they came out, whose result our own script scales to the converged plasma energies", "program": "dft"}, "notes": ["Magnons and disorder of the spins are left out. They add to the resistivity and mix the two spins' currents, the more so the nearer the ordering temperature is, which isn't calculated here.", "These numbers are for spins that are held in order, which can itself make directions differ. If the real crystal orders only below 300 K, or not at all, then at 300 K its current isn't polarised, and any disordered moments may scatter more than the phonons do.", "It's in PBEsol since we don't run r²SCAN's linear response on magnets.", "The remaining notes are on the crystal's structure and ground state.", "r²SCAN can give a metal moments that are too large, or that the real one lacks, and can choose the wrong order.", "r²SCAN puts the magnetic metals Cr, Fe and Co too low in energy beside many of their compounds, so this crystal's energy above the hull may be too high."], "caution": "Some of these results are doubtful; see the notes after them.", "values": {"resistivity_300K_microohm_cm": null}, "structure": {"cell": {"a": 5.362, "c": 13.012}, "sites": [["Co", "9d", 0.5, 0, 0.5], ["Sn", "3a", 0, 0, 0], ["Sn", "3b", 0, 0, 0.5], ["S", "6c", 0, 0, 0.2805]], "relaxed_in": "r²SCAN", "starting_structure": "a measured one from the Crystallography Open Database"}, "measured": ["The measured Curie temperature is about 177 K, by magnetometry, on a single crystal (Kassem et al., arXiv:2005.13920, 2020).", "The measured resistivity is 337 μΩ cm, in the basal plane, at room temperature, by a four-probe measurement, on a single crystal (Li et al., arXiv:1908.08567, 2019).", "A measured resistivity includes scattering by defects, and in a magnet by spins."], "ground_state": {"method": "r²SCAN", "program": "dft", "energy_above_hull_meV_per_atom": 20, "magnetic_order": "ferromagnetic", "kind_of_order_is_decided_in_this_method": false}, "notes_on_the_results": {"notes": ["No value is given. Its moments change by 28% with the smearing and k-points of the linear response, so they are too fragile for it.", "The run's numbers follow all the same. They may be far off.", "The DFT code relaxed the crystal again in PBEsol, starting from the ground state's magnetic order, where its volume is 2.8% smaller. The moments within its atoms' spheres are 25% below the ground state's, and its net moment is 0.99 μB per formula unit, against the ground state's 1.00. Linear response gave its harmonic phonons and their coupling to each spin's electrons, on a mesh that stands for a supercell 13 Å wide.", "With the spins held as they came out, the Boltzmann equation gives a perfect crystal 140 μΩ cm from phonons at 300 K, as the inverse of its mean conductivity. It is 186 in the plane of a and b, and 93.3 along c. The mean free path, weighted by the current, is 3.04 nm.", "Carriers, in PBEsol: those of the majority spin have a plasma energy of 1.37 eV and 0.29 states per eV per atom, with λ = 0.31 and λ_tr = 0.32. Those of the minority have a plasma energy of 0.63 eV and 0.26 states per eV per atom, with λ = 0.23 and λ_tr = 0.24. λ_tr counts each collision by how much it turns the current.", "By Ziman's formula, each spin's conductivity goes as its plasma energy squared over λ_tr. If only phonons scatter, and no collision flips a spin, the current's spin polarisation is then +55%.", "By Drude's formula, the resistivity is scaled from the plasma energies on the Fermi surface's mesh to the converged ones. On half as many points along each axis of that mesh, it differs by up to 3%. For any spin that carries much of the current, the full mesh's density of states is within 3% of the converged one. The phonons' own mesh wasn't refined. At q = (0, 0, 1.5) and q = (0.5, 0, 0.5) in the reciprocal axes of the cell that is given, where a distortion would double the primitive cell, the phonons are merely interpolated, so an instability there could be missed.", "The remaining notes are on the crystal's structure and ground state.", "The magnetic order is undecided, since the lowest states are too close to rank with confidence."], "on_the_method": {"known_error": "It leaves out magnons and disorder of the spins, and in our tests it gave 0.24 to 0.79 times the measured resistivities of seven magnets that are ordered at 300 K, and Fe's current a polarisation of 21%, against 77% measured in a film (arXiv:2412.20531). Those runs had passed the checks that this one failed."}}, "run_times": {"this_property": ["PBEsol single point, 2 runs (7 atoms, spin-polarised): 8 s (108 k-points) and 21 s (1,024 k-points) on 4 vCPUs (AMD EPYC).", "PBEsol relaxation (7 atoms, 7×7×7 k-mesh, spin-polarised, 6 steps): 14 s on 4 vCPUs (AMD EPYC).", "PBEsol DFPT electron–phonon coupling with its ground state and Boltzmann resistivity (7 atoms, 432 k-points, 16-point q-mesh, 8,192-point fine k- and q-mesh, spin-polarised): 20 min on 60 vCPUs (AMD EPYC).", "Together these used 20 vCPU-hours."]}}